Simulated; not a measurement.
{"formula": "CoSi2", "space_group": "Fm-3m", "property": "relaxed structure and ground state", "method": {"name": "optB88-vdW", "program": "VASP 6.6.1", "in_general": "The crystal is relaxed with density functional theory in VASP, a plane-wave PAW code, using optB88-vdW, a nonlocal van der Waals functional, with spin. DFT starts from a learned potential's guess (PET-MAD or PET-OMat) where that lies near the starting structure, and from the starting structure too where the guess goes far. A few collinear magnetic orders are tried wherever a moment survives, and the relaxation keeps the starting symmetry unless such an order lowers it. All this is at 0 K, for perfectly ordered crystals, without zero-point energy, spin–orbit coupling or a Hubbard U. VASP gives the energies, forces and stresses, and our own optimiser moves the atoms and the cell, with the stress corrected for the finite cutoff."}, "structure": {"cell": {"a": 5.371}, "sites": [["Co", "4a", 0, 0, 0], ["Si", "8c", 0.25, 0.25, 0.25]], "relaxed_in": "optB88-vdW", "starting_structure": "a measured one from the Crystallography Open Database", "before_relaxation": {"space_group": "Fm-3m", "cell": {"a": 5.365}, "sites": [["Co", "4a", 0, 0, 0], ["Si", "8c", 0.25, 0.25, 0.25]]}}, "values": {"volume_Å3_per_atom": 12.92, "density_g_per_cm3": 4.93, "formation_energy_eV_per_atom": -0.367, "band_gap_eV": 0.0, "magnetic_order": "none"}, "measured": ["Measured at an unlisted temperature: a = 5.365 Å (Comptes Rendus Hebdomadaires des Seances de l'Academie des Sciences 231, 626, 1950; COD 1008148). The relaxed volume is 0.3% larger."], "notes_on_the_results": {"notes": ["Relaxed CoSi₂: space group Fm-3m, 3 atoms in the primitive cell, 12.92 Å³ per atom, 4.93 g/cm³", "Neighbours: Co has 8 Si at 2.33 Å [cube]. Si has 4 Co at 2.33 Å and 6 Si at 2.69 Å. The shortest Co–Co distance is 3.80 Å.", "Formation energy: −0.367 eV per atom, from ferromagnetic hcp Co (space group P6_3/mmc) and Si (space group Fd-3m).", "Magnetism: no moments. No lower state came from starting with parallel spins.", "Band gap (optB88-vdW): none, so it is a metal. The density of states at the Fermi level, averaged over about 0.1 eV, is 0.35 per eV per atom."]}, "run_times": {"this_calculation": ["VASP, optB88-vdW single point, 4 runs (3 atoms, light settings): from 11 s (9×9×9 k-mesh) to 24 s (5×5×5 k-mesh, spin-polarised) on 16 vCPUs, summing to 73 s.", "The learned potential PET-OMat, finite-difference Hessian to precondition DFT's relaxation, 2 runs (3 atoms): 9 to 10 s each on 4 vCPUs (AMD EPYC).", "VASP, optB88-vdW relaxation, 2 runs (3 atoms, 3 steps): 27 s (8×8×8 k-mesh) and 77 s (14×14×14 k-mesh) on 16 vCPUs (AMD EPYC).", "VASP, optB88-vdW single point with band energies (3 atoms, 11×11×11 k-mesh, bands at 108 k-points): 27 s on 16 vCPUs (AMD EPYC).", "Together these used 56 vCPU-minutes."]}}